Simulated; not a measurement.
{"formula": "ScAuGe", "space_group": "P6_3mc", "property": "core-level binding energy in X-ray photoemission", "of": {"line": "Au 4f7/2"}, "method": {"name": "HSE06 without the valence electrons' spin–orbit coupling, with a core electron lifted to the Fermi level on one atom in a supercell of 48 atoms, and the valence electrons relaxed (ΔSCF)", "program": "dft", "known_error": "In our tests without moments, this calculation in HSE06 put 15 measured lines of elements past Ti too low by 0.4 to 2.8 eV, so only differences between one element's crystals should be set against measurements."}, "notes": ["The energies are the calculation's own, with no measured line to set their scale. In the supercell, the DFT code's search for a lower state of the electrons was off. Satellites, vibrations and surfaces are left out."], "structure": {"cell": {"a": 4.324, "c": 6.914}, "sites": [["Sc", "2a", 0, 0, 0], ["Au", "2b", "1/3", "2/3", 0.1949], ["Ge", "2b", "1/3", "2/3", 0.7979]], "relaxed_in": "r²SCAN", "starting_structure": "a measured one from the Crystallography Open Database"}, "values": {"binding_energy_from_the_fermi_level_eV": 84.87, "counted_from": "the Fermi level"}, "ground_state": {"method": "r²SCAN", "program": "dft", "energy_above_hull_meV_per_atom": 0, "magnetic_order": "none"}, "notes_on_the_results": {"notes": ["The same calculation in plain r²SCAN gives 85.83 eV. Part of that difference is the core's own, and alike in all of the element's crystals."]}, "run_times": {"this_property": ["HSE06 single point (6 atoms, 384 k-points): 45 s on 16 vCPUs (AMD EPYC).", "HSE06 ΔSCF core-level binding energy from a ground state and a spin-polarised core-hole run (48 atoms, 48 k-points): 59 min on 32 vCPUs (Intel Xeon).", "r²SCAN single point (6 atoms, 384 k-points): 6 s on 4 vCPUs (AMD EPYC).", "r²SCAN ΔSCF core-level binding energy from a ground state and a spin-polarised core-hole run (48 atoms, 48 k-points): 12 min on 16 vCPUs (AMD EPYC).", "Together these used 35 vCPU-hours."]}}